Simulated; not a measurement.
{"formula": "YMnRu", "space_group": "Imma", "property": "altermagnetism and spin splitting", "method": {"name": "r²SCAN", "program": "The DFT code and BoltzTraP2 26.3.1", "known_error": "Its classing of a given order agreed with a second analysis for all 137 antiferromagnets in our tests, and r²SCAN overstated the largest splitting by 40% in the one metal that we set against photoemission (Yang et al., arXiv:2405.12575)."}, "notes": ["The remaining notes are on the crystal's structure and ground state.", "r²SCAN can give a metal moments that are too large, or that the real one lacks, and can choose the wrong order.", "r²SCAN's large moments on Mn made several metals' volumes over 5% too large in our tests."], "values": {"is_altermagnet": true, "largest_spin_moment_within_a_sphere_μB": 3.58, "wave_type": "d", "mean_splitting_in_the_top_1_eV_of_filled_states_eV": 0.154, "mean_splitting_in_the_bottom_1_eV_of_empty_states_eV": 0.23, "largest_splitting_in_those_filled_states_eV": 1.478, "largest_spin_polarisation_of_a_current_percent": 8, "is_clearly_below_other_sorts_of_order": null, "best_other_order_less_best_altermagnet_meV_per_magnetic_atom": 59}, "structure": {"cell": {"a": 5.454, "b": 5.183, "c": 7.67}, "sites": [["Y", "4e", 0, 0.25, 0.624], ["Mn", "4a", 0, 0, 0], ["Ru", "4c", 0.25, 0.25, 0.25]], "relaxed_in": "r²SCAN", "starting_structure": "a calculated one from the Alexandria database"}, "ground_state": {"method": "r²SCAN", "program": "dft", "energy_above_hull_meV_per_atom": 0, "magnetic_order": "antiferromagnetic"}, "notes_on_the_results": {"notes": ["In the calculated order, spins are opposed in all of the Mn–Mn pairs at 2.59 Å. The real crystal's pattern can be another.", "It is an altermagnet, of d-wave type. No translation or inversion takes one spin's atoms to the other's, but a twofold rotation does. So the two spins' bands are split, with a sign that changes across two surfaces through Γ. Of the orders that were searched, the best that isn't an altermagnet lies 103 meV per Mn higher. That compares the best order of each sort on the structure and k-points of the search's rougher runs, and so leaves out what each gains by relaxing. An order that alternates from cell to cell is no altermagnet. For each of the 4 distinct ways to double the cell, the one that is most like this order was also run, with no atom moved from this order's own relaxed structure. The lowest of those, which alternates across the (101) planes, lies 59 meV per Mn higher. The energy that is given for the best other order counts the lowest of the doubled cells too.", "The splittings leave out spin–orbit coupling, and are between each band and the same band of the other spin at its k-point. A mean splitting is over a mesh of 1,009 k-points that is skewed to keep off the planes where symmetry allows no splitting. The largest splitting found in the top 1 eV of the filled states is 1.48 eV, between −1.77 and −0.29 eV from the Fermi level, at the zone-boundary point k = (0, 0.5, 0.5). Bands are paired in order of energy, which understates a splitting where they cross. By BoltzTraP2, at 300 K and with one relaxation time for both spins, a current is polarised by up to 8%, one way roughly along [0 2 1] and the other way roughly along [0 2 −1]. Here k is in the reciprocal axes of the conventional cell."]}, "run_times": {"this_property": ["r²SCAN single point with band energies (6 atoms, 10×10×10 k-mesh, bands at 504 k-points, spin-polarised): 36 s on 16 vCPUs (Intel Xeon).", "BoltzTraP2, band interpolation and Boltzmann transport for one spin (6 atoms, 8 bands, 518 irreducible k-points): 3 s on 16 vCPUs (AMD EPYC).", "r²SCAN single point (6 atoms, 384 k-points, spin-polarised): 25 s on 4 vCPUs (Intel Xeon).", "r²SCAN single point, 4 runs (12 atoms, 192 k-points, spin-polarised): 18 to 62 s each on 16 vCPUs (Intel Xeon), summing to 2.5 min.", "Together these used 53 vCPU-minutes."]}}